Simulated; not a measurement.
{"material": "amorphous SiO₂/largely crystalline HfO₂ with an oxide layer of 75% Gd and 25% Ra", "family": "dipole layers between amorphous silica and largely crystalline hafnia", "design": {"dopant": "Gd", "codopant": "Ra", "share": 25}, "added_cations_1e14_per_cm2": {"Gd": 5.44, "Ra": 1.81}, "method": "Learned potentials made this structure. NEP89 quenched the two films, and PET-MAD relaxed them, and then, with every mass set to 25 u, melted the middle of the stack at 5000 K, held it at 3200 K for 4.5 ps, cooled it to 1400 K in 9 ps and then to 100 K, and relaxed it. r²SCAN in VASP at 420 eV (PAW, Γ point, dipole correction) then relaxed it for up to 12 steps, towards 0.12 eV/Å. Atoms tagged 0 stayed where the potentials put them, and those tagged 2 moved as one body. A threshold shift is the vacuum step of a blank, which is the same stack with a layer of HfO₂, less this stack's. The learned potential is poor for open 4f shells, so it melted Y in place of Gd, and only the DFT relaxation tells the two apart. There Gd is trivalent, with its 4f electrons held in the core, so their levels are left out of the gap. Our DFT code has no PAW file of Eu, Gd or Yb with 4f in the core, so VASP calculated these cells. The undoped ones are our DFT code's.", "check_against_measurements": "This method missed its check: for six elements, differences between mean shifts were 0.32 V off, where 0.25 was allowed and predicting no change gives 0.44. That supports a large change's direction, and not its size. The other quantities are unchecked. Measured with Gd alone, in other stacks: about −0.35 V from a cap of unknown dose, though +0.11 V without the gate's silicon overlayer (Caraveo-Frescas et al., Applied Physics Letters, 2012). No measured shift was compared for Ra.", "limits": "There is no silicon channel, gate metal or fixed charge, and the layer was put at the interface by hand. The potentials have no explicit long-range electrostatics. PET-MAD's energies favour large dipoles more than r²SCAN's do, so it probably exaggerates differences between layers. The slab's free faces can set its gap. The melt's height is fixed by an assumed volume for each oxide, which the added thickness mostly repeats.", "note": "This is one small glass. Its step scatters from glass to glass by 0.6 to 1.2 V, depending on the layer, so only the mean of many is a prediction. A state's shares are of its weight inside VASP's PAW spheres, and another division would give other shares.", "zero_of_the_shifts": "The blank only adds HfO₂ to HfO₂, which should shift nothing, yet its vacuum step lies 0.26 ± 0.05 V from that of the stack with no layer, for an unknown cause. So the zero of these shifts is unsure by about that much, and those from the blank were mostly more negative than the measured ones.", "threshold_shift_of_all_cells_V": {"mean": -0.665, "standard_error": 0.073, "cells": 128, "mean_from_the_stack_with_no_layer": -0.4}, "r2SCAN": {"vacuum_step_hafnia_less_silica_eV": 0.573, "slab_gap_eV": 3.135, "highest_filled_state_shares": {"O": 0.95, "Si": 0.0, "Hf": 0.05, "Gd": 0.0, "Ra": 0.0}, "lowest_empty_state_shares": {"O": 0.61, "Si": 0.34, "Hf": 0.0, "Gd": 0.02, "Ra": 0.02}, "threshold_shift_V": -2.497, "largest_force_left_eV_per_angstrom": 0.104, "dopants": {"Gd": {"effective_coordination_number": 5.04, "oxygen_bond_angstrom": 2.272, "share_of_its_oxygens_on_Si": 0.29, "share_of_its_oxygens_on_Hf": 0.58}, "Ra": {"effective_coordination_number": 5.41, "oxygen_bond_angstrom": 2.802, "share_of_its_oxygens_on_Si": 0.5, "share_of_its_oxygens_on_Hf": 0.4}}, "Si_O_Si_bridges": 44, "oxygens_on_one_Si": 7, "O_O_bonds": 0}, "structure_from_the_learned_potentials": {"cell_angstrom": [10.5, 10.5, 30.0], "elements": "O O O O O Si O Si O O O O Si O Si O Si O Si O O O O Si O Si Si Si O Si O O O Si O Si Si O Si Si O O Si O O Si O Si O O O O O O O Si Si O O O O Si O O O O O O Si O O Si O O O O Hf O Hf Hf Hf Hf O O O O O O O Hf O O O O O O Hf O Hf Hf O O O O O O Hf O O O O Hf O Hf O O O Hf O Hf O O O O Hf O O O O O Hf Hf Hf O O Hf Hf O O Hf O Hf Hf Hf Gd O O Gd Ra Gd O Gd O Gd O O O O O O Ra O Gd", "tags": "1110100010101001100111111110100100011111110100100011001110100000010000101121112222212122212111212212111121221121212122222211221222121111121121121111111111111111111", "positions_angstrom": [[3.971, 1.94, 10.445], [2.289, 7.698, 10.117], [6.313, 5.347, 11.899], [7.817, 4.798, 8.254], [9.365, 4.932, 10.283], [1.522, 1.25, 6.504], [5.402, 3.393, 7.997], [4.64, 0.647, 6.635], [8.445, 9.408, 10.85], [2.52, 8.545, 5.684], [4.336, 4.767, 10.031], [1.077, 5.396, 6.984], [4.433, 0.55, 9.711], [9.558, 6.74, 8.215], [8.636, 4.002, 7.098], [8.428, 1.508, 11.804], [4.314, 7.545, 13.194], [3.071, 0.876, 6.389], [10.462, 2.067, 8.857], [4.358, 9.01, 12.534], [0.88, 8.782, 14.996], [7.788, 6.963, 10.014], [2.333, 2.147, 12.719], [1.232, 7.061, 11.156], [9.42, 0.882, 9.369], [1.497, 7.504, 14.298], [5.445, 10.24, 12.32], [1.106, 8.886, 6.401], [7.606, 5.308, 14.285], [4.436, 5.568, 6.002], [0.708, 10.421, 5.941], [0.531, 2.928, 10.108], [4.964, 9.688, 6.001], [10.241, 6.297, 6.796], [1.336, 2.779, 5.898], [8.637, 7.808, 11.103], [4.75, 5.044, 11.554], [6.772, 10.012, 13.117], [3.767, 2.193, 12.051], [8.721, 0.46, 10.738], [3.919, 6.304, 12.194], [1.326, 5.412, 11.054], [2.011, 4.146, 6.53], [1.021, 6.033, 14.741], [1.316, 8.785, 8.027], [4.153, 4.334, 8.482], [10.402, 3.907, 12.531], [5.995, 3.208, 6.473], [0.04, 7.7, 6.018], [4.352, 5.691, 7.623], [1.514, 7.586, 12.653], [10.208, 7.552, 10.888], [7.597, 3.036, 6.367], [9.241, 5.176, 6.129], [3.095, 10.134, 9.682], [0.121, 4.239, 11.004], [6.994, 6.204, 13.123], [9.753, 3.099, 7.839], [8.097, 7.33, 12.578], [5.626, 4.54, 5.608], [3.855, 8.33, 7.922], [4.02, 8.399, 6.293], [4.667, 7.1, 5.556], [5.421, 1.825, 5.869], [1.115, 1.322, 8.049], [5.59, 10.412, 10.68], [2.792, 3.655, 7.883], [5.012, 0.698, 8.219], [2.661, 8.774, 8.945], [3.067, 4.83, 5.488], [4.252, 3.743, 12.403], [8.626, 5.834, 9.184], [0.891, 0.244, 18.569], [3.776, 0.381, 18.645], [2.243, 2.019, 24.51], [7.278, 7.871, 20.111], [5.565, 0.303, 17.578], [2.157, 5.706, 20.847], [7.493, 8.416, 24.083], [2.241, 5.83, 22.988], [0.492, 8.417, 24.086], [0.493, 3.166, 24.085], [7.493, 6.943, 22.695], [9.88, 2.882, 19.328], [0.492, 9.668, 22.501], [8.328, 9.393, 18.336], [0.493, 1.695, 22.696], [5.744, 7.271, 24.509], [0.493, 4.418, 22.503], [7.011, 7.942, 17.938], [9.24, 9.71, 24.457], [2.18, 2.706, 17.336], [4.721, 1.483, 16.249], [6.217, 9.353, 16.379], [9.242, 2.019, 24.509], [2.064, 3.206, 20.42], [3.993, 8.416, 24.087], [7.492, 1.694, 22.695], [7.684, 5.445, 16.384], [5.742, 5.83, 22.987], [9.356, 5.622, 20.915], [0.842, 2.994, 14.942], [7.835, 6.086, 18.352], [4.708, 1.112, 12.833], [2.242, 7.27, 24.512], [0.116, 8.139, 19.248], [5.741, 0.581, 22.985], [9.242, 7.269, 24.511], [5.507, 5.657, 20.855], [2.516, 8.457, 20.239], [3.99, 4.416, 22.504], [0.638, 9.737, 20.287], [7.492, 9.667, 22.5], [4.054, 9.734, 20.317], [3.99, 9.666, 22.502], [5.782, 0.213, 20.884], [2.24, 9.711, 24.46], [2.242, 0.581, 22.986], [0.493, 6.944, 22.696], [9.242, 0.581, 22.984], [5.742, 2.02, 24.51], [5.742, 4.462, 24.462], [9.308, 0.086, 20.807], [0.645, 5.297, 18.663], [7.492, 3.166, 24.086], [3.992, 1.694, 22.697], [5.933, 6.547, 16.694], [3.992, 6.942, 22.699], [7.49, 4.417, 22.502], [2.239, 4.461, 24.463], [7.463, 5.752, 20.297], [9.243, 5.83, 22.987], [7.533, 9.86, 20.226], [7.096, 1.174, 18.515], [7.239, 3.874, 19.69], [2.331, 1.765, 19.054], [3.834, 4.56, 20.295], [9.242, 4.459, 24.459], [2.334, 0.445, 20.834], [8.116, 2.921, 18.338], [5.743, 9.712, 24.459], [0.333, 4.271, 20.355], [1.777, 6.928, 19.113], [3.992, 3.165, 24.087], [7.724, 9.098, 14.848], [1.98, 7.626, 17.263], [5.429, 9.041, 18.836], [3.792, 6.672, 16.532], [8.814, 2.43, 14.252], [1.873, 4.231, 13.595], [9.191, 4.075, 16.742], [4.454, 3.492, 17.039], [3.548, 5.674, 18.554], [0.929, 4.394, 16.651], [8.484, 7.53, 16.281], [6.678, 3.745, 16.881], [4.233, 2.981, 19.143], [9.167, 10.416, 15.572], [3.226, 4.747, 15.671], [5.802, 7.167, 13.755], [2.337, 0.722, 15.106], [3.249, 7.581, 14.445], [10.2, 9.027, 17.091]]}, "structure_after_r2SCAN": {"cell_angstrom": [10.5, 10.5, 30.0], "elements": "O O O O O Si O Si O O O O Si O Si O Si O Si O O O O Si O Si Si Si O Si O O O Si O Si Si O Si Si O O Si O O Si O Si O O O O O O O Si Si O O O O Si O O O O O O Si O O Si O O O O Hf O Hf Hf Hf Hf O O O O O O O Hf O O O O O O Hf O Hf Hf O O O O O O Hf O O O O Hf O Hf O O O Hf O Hf O O O O Hf O O O O O Hf Hf Hf O O Hf Hf O O Hf O Hf Hf Hf Gd O O Gd Ra Gd O Gd O Gd O O O O O O Ra O Gd", "tags": "1110100010101001100111111110100100011111110100100011001110100000010000101121112222212122212111212212111121221121212122222211221222121111121121121111111111111111111", "positions_angstrom": [[4.045, 1.912, 10.444], [2.303, 7.711, 10.117], [6.359, 5.295, 11.867], [7.817, 4.798, 8.254], [9.357, 4.915, 10.271], [1.522, 1.25, 6.504], [5.402, 3.393, 7.997], [4.64, 0.647, 6.635], [8.516, 9.398, 10.85], [2.52, 8.545, 5.684], [4.356, 4.747, 10.02], [1.077, 5.396, 6.984], [4.467, 0.516, 9.722], [9.558, 6.74, 8.215], [8.636, 4.002, 7.098], [8.35, 1.529, 11.754], [4.368, 7.494, 13.188], [3.071, 0.876, 6.389], [10.462, 2.067, 8.857], [4.417, 8.964, 12.541], [0.924, 8.654, 14.998], [7.793, 6.978, 9.99], [2.416, 2.024, 12.703], [1.253, 7.017, 11.135], [9.424, 0.889, 9.363], [1.558, 7.383, 14.308], [5.528, 10.176, 12.316], [1.106, 8.886, 6.401], [7.676, 5.223, 14.25], [4.436, 5.568, 6.002], [0.708, 10.421, 5.941], [0.542, 2.925, 10.088], [4.964, 9.688, 6.001], [10.241, 6.297, 6.796], [1.336, 2.779, 5.898], [8.664, 7.796, 11.093], [4.788, 5.008, 11.548], [6.863, 9.893, 13.081], [3.852, 2.128, 12.062], [8.678, 0.466, 10.714], [3.97, 6.287, 12.15], [1.342, 5.393, 10.909], [2.011, 4.146, 6.53], [1.125, 5.92, 14.794], [1.316, 8.785, 8.027], [4.153, 4.334, 8.482], [10.451, 3.909, 12.51], [5.995, 3.208, 6.473], [0.04, 7.7, 6.018], [4.352, 5.691, 7.623], [1.524, 7.44, 12.658], [10.232, 7.529, 10.868], [7.597, 3.036, 6.367], [9.241, 5.176, 6.129], [3.1, 10.141, 9.654], [0.138, 4.239, 10.985], [7.046, 6.13, 13.111], [9.753, 3.099, 7.839], [8.137, 7.263, 12.55], [5.626, 4.54, 5.608], [3.855, 8.33, 7.922], [4.02, 8.399, 6.293], [4.667, 7.1, 5.556], [5.421, 1.825, 5.869], [1.115, 1.322, 8.049], [5.612, 10.32, 10.655], [2.792, 3.655, 7.883], [5.012, 0.698, 8.219], [2.661, 8.774, 8.945], [3.067, 4.83, 5.488], [4.292, 3.701, 12.382], [8.626, 5.834, 9.184], [0.993, 0.015, 18.566], [3.864, 0.172, 18.644], [2.341, 1.762, 24.48], [7.337, 7.627, 20.1], [5.631, 0.082, 17.564], [2.257, 5.487, 20.838], [7.591, 8.159, 24.053], [2.339, 5.573, 22.958], [0.59, 8.161, 24.056], [0.591, 2.909, 24.055], [7.591, 6.686, 22.665], [9.987, 2.696, 19.232], [0.59, 9.411, 22.471], [8.392, 9.19, 18.368], [0.591, 1.438, 22.666], [5.841, 7.014, 24.479], [0.591, 4.161, 22.473], [7.093, 7.738, 17.937], [9.338, 9.453, 24.427], [2.271, 2.474, 17.32], [4.783, 1.244, 16.245], [6.318, 9.133, 16.384], [9.339, 1.762, 24.479], [2.143, 3.004, 20.372], [4.091, 8.159, 24.056], [7.589, 1.437, 22.665], [7.795, 5.297, 16.363], [5.84, 5.573, 22.957], [9.432, 5.374, 20.895], [0.89, 2.88, 14.928], [7.919, 5.889, 18.331], [4.846, 1.078, 12.803], [2.34, 7.013, 24.482], [0.209, 7.924, 19.314], [5.839, 0.324, 22.955], [9.34, 7.012, 24.481], [5.603, 5.397, 20.826], [2.624, 8.25, 20.23], [4.088, 4.159, 22.474], [0.742, 9.526, 20.304], [7.59, 9.41, 22.47], [4.146, 9.52, 20.295], [4.088, 9.409, 22.472], [5.885, -0.031, 20.855], [2.338, 9.454, 24.43], [2.339, 0.324, 22.956], [0.59, 6.687, 22.666], [9.34, 0.324, 22.954], [5.84, 1.763, 24.48], [5.839, 4.205, 24.432], [9.404, -0.152, 20.798], [0.704, 5.134, 18.706], [7.59, 2.909, 24.056], [4.09, 1.437, 22.666], [6.034, 6.332, 16.688], [4.09, 6.686, 22.669], [7.588, 4.16, 22.472], [2.337, 4.204, 24.432], [7.55, 5.516, 20.272], [9.34, 5.574, 22.957], [7.628, 9.592, 20.259], [7.151, 1.027, 18.385], [7.344, 3.663, 19.611], [2.425, 1.547, 19.043], [3.914, 4.333, 20.285], [9.34, 4.202, 24.429], [2.431, 0.234, 20.817], [8.207, 2.732, 18.247], [5.841, 9.455, 24.429], [0.405, 4.042, 20.334], [1.861, 6.725, 19.143], [4.09, 2.909, 24.057], [7.861, 8.984, 14.858], [2.04, 7.423, 17.296], [5.493, 8.808, 18.816], [3.879, 6.491, 16.523], [8.88, 2.359, 14.289], [1.936, 4.1, 13.61], [9.287, 3.938, 16.698], [4.584, 3.281, 17.018], [3.608, 5.436, 18.534], [1.027, 4.216, 16.696], [8.569, 7.352, 16.282], [6.817, 3.552, 16.791], [4.317, 2.762, 19.141], [9.277, 10.313, 15.634], [3.323, 4.562, 15.626], [5.846, 7.078, 13.748], [2.258, 0.642, 15.189], [3.3, 7.494, 14.429], [10.322, 8.87, 17.141]]}, "run_times": ["melt and quench of 2 cells with the learned potential PET-MAD, 64 runs (163 atoms): 2,218 to 5,334 s each on 4 vCPUs (AMD EPYC, Intel Xeon).", "r²SCAN relaxation in VASP, 128 runs (163 atoms): 1,166 to 4,806 s each on 16 vCPUs (AMD EPYC, Intel Xeon).", "HSE06 single point in VASP, 4 runs (163 atoms): 1,309 to 2,585 s each on 16 vCPUs (AMD EPYC, Intel Xeon)."]}